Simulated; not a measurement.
{"property": "core-level binding energies and their shifts (XPS)", "surface": "bare Si(100), with buckled dimers (p(2×2))", "species": "SiMe3Cl (chlorotrimethylsilane), adsorbed whole. Its Cl is bonded to 1 Si of the surface.", "structure_from": "r²SCAN+rVV10 in our DFT code relaxed it, after a search with a learned potential. It's the lowest structure found in which the adsorbate stays whole, but the search also met a lower product of a reaction. In that functional it lies at -0.68 eV from the clean slab and the free adsorbate.", "series": ["Core levels after adsorption of trimethylsilyl compounds, Me3SiX, on bare Si(100), with buckled dimers (p(2×2)), changing the group X", "Core levels after adsorption of the methylchlorosilanes on bare Si(100), with buckled dimers (p(2×2)), changing the number of Cl", "Core levels after adsorption of SiMe3Cl on the bare (100) faces of group IV, changing the crystal", "Core levels after adsorption of SiMe3Cl on Si(100), changing how the surface is ended"], "slab": "The slab was cut from the bulk crystal, with 7 atomic layers and an H-capped back. The lowest 2 layers and their H are held. Here its cell has 57 Si, 25 H, 3 C and Cl in all, on 1.18 nm², which makes 0.85 of the added species per nm². The p(2×2) buckling stands in for the real face's closely related c(4×2).", "definition": "A binding energy is the energy that takes one electron out of that atom's core shell, with the other electrons relaxed and the nuclei held, as in the main line of an X-ray photoelectron spectrum (XPS). It counts from the clean face's vacuum level, with the substrate's own lines held where they are on the clean face, as spectra are aligned in practice. A measured spectrum counts from the sample's Fermi level, and so lies several eV lower, so it's the distances between the lines here, the substrate's included, that compare with one. A shift is this line less the other, so that a positive one is a higher binding energy. Its initial-state part is the change in the depth of the shell's Kohn–Sham level without a hole, and its final-state part is the rest, which is negative where the hole is better screened. Satellites, multiplets and vibrations are left out.", "method": "Plane-wave PAW DFT in VASP 6.6.1, in r²SCAN, HSE06 and PBEsol, all on that one structure, with a cutoff of 450 eV, real-space projectors, Gaussian smearing of 0.05 eV, a shifted 2×2 mesh, and the Coulomb kernel cut off across the vacuum. The PAW files are Si_GW, H, C and Cl_GW. Each energy is the difference of two self-consistent total energies, with and without the hole (ΔSCF). The hole is spherical and has no spin, and the rest of the core is frozen. The runs have no spin. The electron leaves the slab. Our own classical correction turns the thin slab, with a hole in every cell, into a thick solid with one hole. It treats the hole as a charge in a layered dielectric (after Komsa and Pasquarello, Phys. Rev. Lett. 110, 095505, 2013), whose permittivity is the slab's own answer to a field in r²SCAN. With a hole the bands' fillings are held, with few or no empty bands, so VASP's warnings of too few bands and of their order are expected. The energy is minimised until a step gains under 3 meV, or for at most 16 steps (twice, if those still gain over 30), in PBEsol from the ground state's orbitals, and then in each other functional from the last one's. That aims at the state which grows out of the ground state, though where the hole pulls an empty level down, electrons can drift into it. HSE06 took one point of that mesh, plus r²SCAN's change from there to the whole mesh. Charges are Bader's, from critic2, and count the hole's own. They're only a rough guide to a shift, since a hole makes its atom's basin swell, and the border between two atoms of one element moves easily. So a species' gain of Bader electrons overstates what the hole draws from the slab, most of all where its atom is bonded to the surface. A bond here is a distance within about 0.4 Å of the sum of two covalent radii.", "scale": "The calculation gives only differences, so each functional is made to match one measured line of each element, which no shift depends on: Si 2p3/2 at 107.1 eV in SiH4 gas (our estimate from the 107.3 eV that Ozaki et al., 2016 give for Si 2p, which we take for the doublet's centre); Cl 2p3/2 at 207.39 eV in HCl gas (as given by Beach, 1985); C 1s at 290.84 eV in CH4 gas (as given by Wang and Chong, 2025).", "known_errors": "Our lab check was on bare and ended faces of Si, Ge, diamond and SiC, small organic molecules on Si and Ge, and bare III–V faces. r²SCAN missed 31 measured shifts between two lines of one element in one sample by 0.12 eV on average, or 25% of their mean size (HSE06 by 0.12 eV and PBEsol by 0.14 eV), and by 0.6 at most, and had the right sign in 24 of the 25 of 0.2 eV or more. It missed 6 distances between lines of unlike elements by 0.17 eV on average, or 0.06% (HSE06 by 0.16 eV and PBEsol by 0.24 eV), and by 0.3 at most. In a change of those from one species or surface to another it missed by 0.23 eV, or 25% of the changes' mean size. That met our own marks. It had no case like this one, with such a species on this sort of substrate, so these values' errors may be larger. On the molecules by which we chose the PAW files, r²SCAN's shifts differed on average from those of all-electron PySCF, whose whole core relaxes, by 0.18 eV for Si (7%; 6 molecules; 0.11 eV in the final-state part alone), 0.09 eV for Cl (3%; 7 molecules; 0.03 eV in the final-state part alone) and 0.05 eV for C (1%; 10 molecules; 0.03 eV in the final-state part alone). In tests on a few insulators and semiconductors, a line moved by 0.03 eV on average and 0.16 at most with the holes twice as far apart, at the same coverage (21 holes, in PBEsol); by 0.03 eV on average and 0.10 at most with a thicker slab (9 holes, in PBEsol); by 0.01 eV on average and 0.08 at most with a finer k-mesh (15 holes, in PBEsol); by 0.03 eV on average and 0.13 at most with a cutoff of 600 eV and exact projectors (9 holes, in r²SCAN). No shift of a surface species from a free molecule was checked against measurements, and such a one also has the error of the face's vacuum level. The lines are for this coverage, and include the field of the species in the other cells. In three PBEsol tests outside metals, a quarter of the coverage moved a line by 0.14 to 0.37 eV, or 14 to 27% of the species' change to the vacuum level. A line also depends on its structure: bonds 0.02 Å shorter moved one molecule's Hf 4f by 0.22 eV.", "substrate": {"about": "Its own lines are of a hole on one atom near the clean slab's middle, which is only 4 Å under its outermost atoms, moved by their initial-state shifts to the mean of that element's atoms there.", "binding_energy_eV": {"Si 2p3/2": {"r²SCAN": 104.24, "HSE06": 104.29, "PBEsol": 104.34}}, "standard_deviation_of_those_atoms'_levels_in_r²SCAN_eV": {"Si": 0.17}, "electronic_permittivity_in_the_slab's_middle_in_r²SCAN": 12.5, "change_of_the_vacuum_level_from_the_clean_face's_in_r²SCAN_eV": -1.32}, "lines": [{"line": "Si 2p3/2", "atom": "Si1", "which_is": "Si in SiMe3Cl, bonded to 3 C and Cl", "atoms_like_it_with_itself": 1, "bond_lengths_ang": {"C": [1.85, 1.85, 1.86], "Cl": [2.17]}, "height_over_the_clean_face's_outermost_heavy_atom_ang": 3.4, "doubt": "Its energy was slow to settle, probably as electrons drifted into a level that the hole pulls down. So every functional's value may include some or all of that transfer, and a measured line may be split, or lie higher. ", "binding_energy_eV": {"r²SCAN": 106.96, "HSE06": 107.02, "PBEsol": 106.82}, "shifts": [{"from": "the substrate's own line", "eV": {"r²SCAN": 2.72, "HSE06": 2.72, "PBEsol": 2.48}, "initial-state_part_in_r²SCAN_eV": 1.17, "final-state_part_in_r²SCAN_eV": 1.55}, {"from": "free SiMe3Cl's Si bonded to 3 C and Cl", "eV": {"r²SCAN": 0.05, "HSE06": 0.07, "PBEsol": -0.07}, "initial-state_part_in_r²SCAN_eV": 1.6, "final-state_part_in_r²SCAN_eV": -1.55}], "in_r²SCAN": {"bader_charge_without_and_with_the_hole_e": [2.79, 1.78], "species'_gain_of_bader_electrons_with_the_hole": 0.23, "correction_for_the_hole's_images_already_included_eV": 3.13}}, {"line": "Cl 2p3/2", "atom": "Cl2", "which_is": "Cl in SiMe3Cl, bonded to Si, and to Si of the surface", "atoms_like_it_with_itself": 1, "bond_lengths_ang": {"Si": [2.17], "surface Si": [2.44]}, "height_over_the_clean_face's_outermost_heavy_atom_ang": 1.5, "binding_energy_eV": {"r²SCAN": 205.5, "HSE06": 205.47, "PBEsol": 205.37}, "shifts": [{"from": "free SiMe3Cl's Cl bonded to Si", "eV": {"r²SCAN": 0.18, "HSE06": 0.17, "PBEsol": 0.05}, "initial-state_part_in_r²SCAN_eV": 2.44, "final-state_part_in_r²SCAN_eV": -2.26}], "in_r²SCAN": {"bader_charge_without_and_with_the_hole_e": [-0.77, -0.08], "species'_gain_of_bader_electrons_with_the_hole": 0.19, "correction_for_the_hole's_images_already_included_eV": 2.86}}, {"line": "C 1s", "atom": "C3", "which_is": "C in SiMe3Cl, bonded to 3 H and Si", "atoms_like_it_with_itself": 3, "bond_lengths_ang": {"H": [1.09, 1.09, 1.09], "Si": [1.85]}, "height_over_the_clean_face's_outermost_heavy_atom_ang": 3.4, "binding_energy_eV": {"r²SCAN": 289.87, "HSE06": 289.87, "PBEsol": 289.83}, "shifts": [{"from": "free SiMe3Cl's C bonded to 3 H and Si", "eV": {"r²SCAN": -0.28, "HSE06": -0.3, "PBEsol": -0.36}, "initial-state_part_in_r²SCAN_eV": 1.22, "final-state_part_in_r²SCAN_eV": -1.5}], "in_r²SCAN": {"bader_charge_without_and_with_the_hole_e": [-0.78, -1.43], "species'_gain_of_bader_electrons_with_the_hole": 0.14, "range_of_the_like_atoms'_initial-state_shifts_from_this_one_eV": [-0.01, 0.22], "correction_for_the_hole's_images_already_included_eV": 3.17}}, {"line": "Si 2p3/2", "atom": "Si4", "which_is": "surface Si bonded to 3 Si, and to Cl of the species", "atoms_like_it_with_itself": 1, "bond_lengths_ang": {"Si": [2.35, 2.35, 2.41], "species Cl": [2.44]}, "height_over_the_clean_face's_outermost_heavy_atom_ang": -0.5, "binding_energy_eV": {"r²SCAN": 105.06, "HSE06": 105.21, "PBEsol": 105.08}, "shifts": [{"from": "the substrate's own line", "eV": {"r²SCAN": 0.81, "HSE06": 0.91, "PBEsol": 0.74}, "initial-state_part_in_r²SCAN_eV": 0.83, "final-state_part_in_r²SCAN_eV": -0.02}], "in_r²SCAN": {"bader_charge_without_and_with_the_hole_e": [-0.06, -0.8], "correction_for_the_hole's_images_already_included_eV": 2.44}}], "agreement_of_the_functionals": {"shifts_whose_sign_they_agree_on": 3, "shifts_whose_sign_they_disagree_on": 0, "other_shifts_within_0.1_eV_of_zero_in_one_or_more": 2, "their_mean_span": "0.15 eV, or 19% of the shifts' mean size"}, "clean_face's_top_atoms'_binding_energies_in_r²SCAN_eV": ["Si bonded to 3 Si, 0.0 Å deep: 103.74", "Si bonded to 4 Si, 1.5 Å deep: 104.27", "Si bonded to 3 Si, 0.7 Å deep: 104.46"], "structure": {"about": "In Å, with z along the outward normal. The atoms with lines are numbered, and the rest of the species and the slab's nearest atoms follow.", "cell_ang": [[10.872, 0.0, 0.0], [0.0, 10.872, 0.0], [0.0, 0.0, 25.0]], "atoms": ["Si1 0.00 0.00 0.00", "Cl2 -0.81 0.86 -1.81", "C3 1.80 0.42 0.01", "Si4 0.10 -0.03 -3.89", "C -0.97 0.91 1.29", "H -0.64 0.59 2.29", "H -0.82 1.99 1.22", "H -2.04 0.70 1.21", "H 2.25 0.09 0.95", "H 2.32 -0.09 -0.81", "H 1.96 1.49 -0.10", "C -0.38 -1.81 -0.06", "H 0.19 -2.30 -0.84", "H -0.13 -2.26 0.90", "H -1.44 -1.98 -0.25", "Si 0.98 1.93 -4.84", "Si -1.86 -0.91 -4.85", "Si 1.76 -1.68 -3.33", "Si -0.53 -2.12 -6.36", "Si 2.19 0.60 -6.36", "Si -2.79 -2.55 -3.38", "Si 0.84 -3.31 -4.82", "Si 3.39 -0.76 -4.82"]}, "run_times": ["the ground state of a slab in VASP, in PBEsol and then r²SCAN, with its answer to a field (86 atoms): 489 s on 16 vCPUs (AMD EPYC).", "the ground state of a slab in VASP, in PBEsol and then r²SCAN and then HSE06 (86 atoms): 365 s on 16 vCPUs (Intel Xeon).", "a core hole of a slab in VASP, in PBEsol and then r²SCAN, 4 runs (86 atoms): 252 to 333 s each on 16 vCPUs (AMD EPYC).", "a core hole of a slab in VASP, in PBEsol and then r²SCAN and then HSE06, 4 runs (86 atoms): 280 to 395 s each on 16 vCPUs (AMD EPYC, Intel Xeon)."]}